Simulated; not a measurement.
{"film": "amorphous In–Zn oxide (In:Zn = 2:1)", "defect": "one Cl in place of an O", "series": "Cl atoms in place of O in amorphous In–Zn oxide (In:Zn = 2:1), from site to site", "method": "Plane-wave PAW DFT in our DFT code, at the one k-point (¼, ¼, ¼) and at the film's own fixed lattice. r²SCAN found the structures, with the middle of a smooth cutoff at 330 eV in the searches and then at 540 eV. HSE06, DD-PBE0 and HISS are single points at those structures, at 510 eV. DD-PBE0 has 1/ε∞ = 0.246 of exact exchange, by the film's calculated ε∞, and HISS is a double range-separated hybrid. An even number of electrons was relaxed without spin, and then tested for a lower magnetic state in r²SCAN, but not in the hybrids. \"HSE06, relaxed\" is no single point, but has each structure converged again in HSE06. At each charge DFT relaxed starting structures about the site. Where a first round of those gave a form of the wanted sort, with an even number of electrons, a learned potential proposed more. The lowest form of that sort was taken, which needn't be the lowest in the cell. Where hops were searched, it then settled, step by step, into any lower minimum that it reaches with its charge kept, either over less than 0.2 eV or, if that minimum is no hop away, by a way no higher than its lowest hop. The film wasn't annealed about it. At +1 it's the ion Cl⁻ at the chosen O's site, or within 2.5 Å of it. At −1, r²SCAN searched for a form that traps two further electrons on metals, of which one lies within 4.2 Å of that site or of the ion. Where there is none, or the level (+1/−1) lies over the conduction edge, it's a shallow donor as far as this search shows, and any such trap is at most metastable. Its starts had the ion at or beside its site, so that form and level are for an ion that has had no time to diffuse away. Parting into a neutral vacancy and a distant ion is often lower, and is estimated apart, where both were calculated. That adds the vacancy's formation energy to that of the added ion that is its cell's lowest in r²SCAN, with no interaction or barrier. Charge 0 wasn't searched, since all three traps of one electron that we tested gave it to the band in a larger cell. A formation energy has the Fermi level at the same method's conduction edge, counts Cl from ½Cl₂ and O from ½O₂ at rest, and has Kumagai and Oba's correction for a charge's images. A level (q/q′) is the Fermi level at which those charges' lowest forms tie. Unless they say otherwise, levels are counted from the same method's conduction edge in the perfect cell, with its atoms at rest, so a positive one is in the band. The valence edge is that cell's highest filled level, and a level under it means that the holes would rather be in the band. Two charges' forms may lie at different places, and what is calculated from both then includes the energy of that move. The edges are from a 2×2×2 mesh through Γ. Electrons that spread over more than a quarter of the atoms are the band's, and give no value. Atoms' charges and spins, lengths and harmonic wavenumbers are r²SCAN's, the last with all but the defect's own atoms held. A free energy adds the ideal gases, those atoms' modes and an O₂'s spin states, less the chosen O's three modes for each O of the film that those atoms include or replace, and no other change in the film's vibrations or edges. To see whether the glass itself had relaxed, each of r²SCAN's forms was undone and relaxed, which can miss a gain. A form one hop away wasn't, and may include one. It's the end of a hop that was recorded, and others may end lower. In, Ga and Zn count as bonded to O, F or N within 2.65, 2.35 and 2.5 Å, and to Cl within 0.35 more. Two anions are bonded within 2.1 Å, or 2.3 with Cl. A metal's count of O leaves out an added O₂. Its bond to O is broken or made if it passes that length by 0.15 Å on both sides. Coordinates are in Å from the middle of the defect's anions, or from the O that has most of a lone hole, as are a form's distances to the chosen site and to other forms. The film's change leaves out any atom that is added or taken out, with its bonds.", "film's_making": "The film is modelled by 8 cubic, periodic and stoichiometric cells of 168 atoms, with no surface and no hydrogen of their own. A learned potential cooled each from a melt, at 30 K/ps from 1,900 to 700 K, at no pressure. Most compositions were cooled more slowly, but those like this one then tend to crystallise. r²SCAN relaxed the cells to zero pressure, though a cube keeps a shear stress of about 1 GPa, and aged them: it put a vacancy (neutral, and +2) or a proton at each O, or a hydride beside each metal atom, relaxed, undid that and relaxed again, and kept any form that was over 0.04 eV lower with no O–O or metal–metal bond. A wider search can still find lower ones. A sputtered or ALD film isn't made so, and its structure may differ.", "known_errors": "At 30 sites of ten such defects in three compositions, r²SCAN's search was repeated with up to twice the starts and other random shakes. Of their 55 forms, 51 kept their energy within 0.05 eV. The other four differed by 0.3 to 0.5 eV (20 to 35% of r²SCAN's mean gap), two each way, so a search can miss a lower form. The two that fell were among the five traps beside F or Cl, so the level (+1/−1) may well be too high, there by 0.15 eV. In cells four times as large, relaxed again in r²SCAN at the lower cutoff and with no new search, 55 formation energies moved by 0.13 eV, and 39 levels by 0.12 (root mean squares; both about 9% of that gap). Those of charged added O, of two holes and of two trapped electrons moved by up to 0.5. At the same structures, 16 r²SCAN levels differed in VASP by 0.04 eV, and 47 formation energies by 0.08 (root mean squares; 3 and 6% of that gap). At 15 sites this defect's formation energy at +1 was higher there, by 0.13 eV (9%) on average, for a reason that we haven't traced. From each method's conduction edge, 27 two-electron levels of added O, and of N, F or Cl in an O's place, lay on average 0.60 eV higher in r²SCAN than in the RPA with G₀W₀'s edge, and 0.42 higher in HSE06 (20 and 14% of G₀W₀'s gap). DD-PBE0's and HISS's differed from the RPA's by 2 and 4% of it (root mean squares).", "lab_check": "No energy or level of this defect in an amorphous film was compared with a measurement, so those and their trends with composition are unchecked. In crystals, the enthalpies of making ZnCl₂, GaCl₃ and InCl₃ from their metals' oxides and Cl₂, with O₂ given off, were compared with measured ones, at 298 K and with r²SCAN's harmonic modes. HSE06's were 0.06 eV off for each Cl (a root mean square; 25% of these small enthalpies), within our bar of 0.2 eV, r²SCAN's 28%, DD-PBE0's 24% and HISS's 9%. HSE06's changes between metals were off by 12% of the measured changes, within our bar of 50%. None has dispersion, which would lower these open crystals, so errors may cancel there. HSE06's gap of amorphous InGaZnO₄ is 21% under measured ones, and DD-PBE0's and HISS's are 8 to 9% over.", "cell": {"atoms": "In48 Zn24 O96", "side_Å": 13.01, "film's_density_g/cm³": 6.48}, "site": "cell 7, site 147 (In3Zn), an O that was chosen at random, apart from its cell's others", "that_O_in_the_perfect_film": {"its_metals_(and_how_many_O_each_has)": "In at 2.11 Å (5 O), In at 2.14 Å (5 O), In at 2.16 Å (6 O), Zn at 2.39 Å (5 O)", "Bader_charge_e": -1.3, "electron's_potential_energy_over_the_mean_at_O_eV": 0.65, "atoms_within_3.5_Å_of_it_xyz": "O 0.00 0.00 0.00; In -1.68 0.86 0.93; In 0.75 -1.77 0.94; In 0.38 -0.54 -2.06; Zn 1.41 1.16 1.54; O 1.11 -2.30 -1.02; O -0.36 1.41 2.45; O -1.18 -1.93 1.80; O 2.59 1.39 0.13; O 1.53 -0.62 2.51; O -1.39 0.47 -2.66; O 1.18 1.44 -2.43; O -1.76 2.48 -0.36; O -3.14 -0.26 -0.06; In -0.72 2.45 -2.20"}, "cell's_gap_eV": {"r²SCAN": 0.91, "HSE06": 1.94, "DD-PBE0": 2.59, "HISS": 2.83, "HSE06, relaxed": 2.01}, "calculated_static_permittivity_in_the_correction": 14.2, "charges": [{"charge": "+1", "starting_structures": "26", "it_is": "a chloride ion", "its_anions": [{"atom": "Cl", "its_metals_(and_how_many_O_each_has)": "In at 2.52 Å (4 O), In at 2.60 Å (5 O), Zn at 2.61 Å (4 O), In at 2.62 Å (5 O)", "Bader_charge_e": -0.66}], "from_the_chosen_site_Å": 0.28, "film's_change": {"furthest_move": "O by 0.69 Å", "move_over_0.5_Å": "2 O", "bonds_broken": "1 Zn–O", "bonds_made": "2 In–O"}, "atoms_within_3.5_Å_xyz": "Cl 0.00 0.00 0.00; In -2.01 0.88 1.25; In 0.43 -0.89 -2.41; Zn 1.56 0.96 1.86; In 1.15 -2.11 1.03; O -0.46 1.16 2.58; O 1.02 -2.49 -1.02; O 2.64 1.16 0.33; O 1.22 1.13 -2.40; O -1.39 0.17 -2.61; O -1.87 2.30 -0.25; O -0.94 -2.19 1.80; In -0.74 2.14 -2.06; O 1.49 -0.85 2.66; O -3.19 -0.44 0.13", "its_own_atoms'_wavenumbers_cm⁻¹": [304, 252, 172], "formation_energy_eV": {"r²SCAN": 0.9, "HSE06": 1.16, "DD-PBE0": 1.45, "HISS": 1.58, "HSE06, relaxed": 1.2}, "of_which_the_images'_correction_in_r²SCAN_eV": 0.1, "to_add_for_a_free_energy_eV": {"against": "1 bar of Cl₂ and 0.2 bar of O₂", "100 °C": -0.02}}, {"charge": "−1", "starting_structures": "43, of which 31 shared their charge with a band, or had no bond to hold it", "it_is": "a chloride ion, with two electrons trapped near it", "its_anions": [{"atom": "Cl", "its_metals_(and_how_many_O_each_has)": "In at 2.61 Å (3 O), Zn at 2.63 Å (4 O), In at 2.67 Å (5 O), In at 2.77 Å (5 O)", "Bader_charge_e": -0.69}], "trapped_electrons": {"of_the_highest_filled_level": "In with 3 O has 19% (and gains 0.65 e), In with 4 O has 16% (and gains 0.48 e)", "closest_of_those_metals": "In–In at 2.69 Å, against 3.48 in the perfect film"}, "from_the_chosen_site_Å": 0.46, "film's_change": {"furthest_move": "O by 3.19 Å", "move_over_0.5_Å": "7 O, 4 In and 1 Zn", "bonds_broken": "4 In–O and 5 Zn–O", "bonds_made": "6 In–O and 4 Zn–O"}, "atoms_within_3.5_Å_xyz": "Cl 0.00 0.00 0.00; In -2.04 1.27 1.04; Zn 1.80 1.12 1.56; In 0.62 -1.03 -2.38; In 1.46 -2.14 0.99; O -1.21 0.01 -2.68; O 2.83 0.83 0.00; O 1.64 -0.70 2.42; O -0.67 -2.20 1.94; O 1.23 -2.57 -1.03; O -3.00 -0.42 0.08; O 1.42 0.90 -2.62; O 0.90 2.85 1.45; O -1.20 0.95 2.98; Zn -0.26 -0.72 3.34; In -0.46 2.00 -2.74", "its_own_atoms'_wavenumbers_cm⁻¹": [243, 222, 150], "trapped_electrons'_Kohn–Sham_level_from_the_conduction_edge_eV": {"r²SCAN": -0.18, "HSE06": -0.75, "DD-PBE0": -1.37, "HISS": -1.27, "HSE06, relaxed": -0.84}, "formation_energy_eV": {"r²SCAN": 2.61, "HSE06": 2.61, "DD-PBE0": 2.32, "HISS": 2.4, "HSE06, relaxed": 2.56}, "of_which_the_images'_correction_in_r²SCAN_eV": 0.08, "to_add_for_a_free_energy_eV": {"against": "1 bar of Cl₂ and 0.2 bar of O₂"}}], "between_the_charges'_forms_in_r²SCAN_Å": {"+1 and −1": 0.3}, "levels_from_the_conduction_edge_eV": {"(+1/−1)": {"r²SCAN": 0.86, "HSE06": 0.72, "DD-PBE0": 0.44, "HISS": 0.41, "HSE06, relaxed": 0.68}}, "stablest_of_these_charges_at_the_conduction_edge,_before_any_hop": {"r²SCAN": "+1", "HSE06": "+1", "DD-PBE0": "+1", "HISS": "+1", "HSE06, relaxed": "+1"}, "those_methods_agree_on_it": true, "formation_energy_of_this_site's_bare_vacancy,_before_any_settling_elsewhere,_by_charge_eV": {"+2": {"r²SCAN": 1.33, "HSE06": 1.46, "DD-PBE0": 2.04, "HISS": 2.4, "HSE06, relaxed": 1.56}, "0": {"r²SCAN": 3.55, "HSE06": 3.42, "DD-PBE0": 3.44, "HISS": 3.98, "HSE06, relaxed": 3.4}}, "energy_of_filling_it_from_½Cl₂,_with_electrons_at_the_conduction_edge_eV": {"from charge 0 to +1": {"r²SCAN": -2.65, "HSE06": -2.26, "DD-PBE0": -1.99, "HISS": -2.4, "HSE06, relaxed": -2.2}, "from charge +2 to +1": {"r²SCAN": -0.43, "HSE06": -0.29, "DD-PBE0": -0.59, "HISS": -0.82, "HSE06, relaxed": -0.36}}, "if_it_parts_into_that_vacancy_and_a_distant_ion": {"added_ions_compared_in_this_cell": 1, "formation_energy_of_the_lowest_at_−1_eV": {"r²SCAN": -0.69, "HSE06": -0.34, "DD-PBE0": -0.65, "HISS": -0.93, "HSE06, relaxed": -0.39}, "its_sum_with_the_neutral_vacancy's_eV": {"r²SCAN": 2.86, "HSE06": 3.08, "DD-PBE0": 2.78, "HISS": 3.05, "HSE06, relaxed": 3.01}, "that_sum_over_the_searched_form_at_−1_eV": {"r²SCAN": 0.25, "HSE06": 0.47, "DD-PBE0": 0.47, "HISS": 0.65, "HSE06, relaxed": 0.45}, "level_(+1/−1)_with_that_sum,_from_the_conduction_edge_eV": {"r²SCAN": 0.98, "HSE06": 0.96, "DD-PBE0": 0.67, "HISS": 0.74, "HSE06, relaxed": 0.91}, "note": "The bare vacancy is shallow in r²SCAN, so the band may take its electrons."}, "notes": ["At charge −1, in r²SCAN, the highest filled level lies over the conduction edge or within 0.3 eV of it, so in a larger cell the band may take its electrons.", "At charge −1, the film doesn't go back once the defect is undone, but in r²SCAN stays 0.65 eV over where it began.", "In r²SCAN, HSE06, DD-PBE0, HISS and relaxed HSE06 it's a shallow donor here, unless the ion can leave its site behind, and this form at −1 is at most metastable."], "note_on_the_runs": "A run of rough relaxations has up to four, with the time of all and the steps of the longest.", "run_times": ["rough r²SCAN relaxations of a search, in our DFT code, 30 runs (168 atoms): 61 to 1,868 s each on 4 vCPUs (AMD EPYC, Intel Xeon).", "relaxations with a learned potential, and not DFT (168 atoms): 6 s on one shared H100.", "r²SCAN relaxation and single point, in our DFT code, 4 runs (168 atoms): 189 to 638 s each on 8 vCPUs (AMD EPYC, Intel Xeon).", "single points in HSE06, DD-PBE0, HISS, with the search for lower states, in our DFT code, 2 runs (168 atoms): 42 s each on one H100.", "HSE06 relaxation and single point, in our DFT code, 2 runs (168 atoms): 23 to 46 s each on one H100.", "r²SCAN force constants by finite differences, in our DFT code, 3 runs (168 atoms): 159 to 322 s each on 8 vCPUs (AMD EPYC, Intel Xeon).", "the molecule Cl₂ in each method, with its modes, in our DFT code (2 atoms): 154 s on 8 vCPUs (AMD EPYC 9755).", "the molecule O₂ in each method, in our DFT code (2 atoms): 246 s on 8 vCPUs (AMD EPYC).", "single points in HSE06, DD-PBE0, HISS, with the search for lower states, in our DFT code (168 atoms): 51 s on one H200.", "HSE06 relaxation and single point, in our DFT code (168 atoms): 23 s on one H200.", "single points in r²SCAN, HSE06, DD-PBE0, HISS, with the search for lower states, in our DFT code (168 atoms): 124 s on one H200.", "single points in HSE06, with the search for lower states, in our DFT code (168 atoms): 36 s on one H200."]}